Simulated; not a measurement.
{"formula": "Ti4PN2", "space_group": "Cmcm", "property": "relaxed structure and formation energy", "method": {"name": "r²SCAN", "program": "dft", "known_error": "On compounds other than oxides and halides in our tests, it missed measured formation enthalpies by 0.06 eV per atom and volumes by 1.6% on average. Its competing phases and elements may have used any of our builds. Put on one zero, their energies agreed within 0.13 meV per atom in nine of ten, but about one magnetic run in fifty ended in another state."}, "notes": ["A learned potential took the relaxation's first steps, and DFT finished it. No distortion of lower symmetry was looked for, except any that an order of spins or orbitals brings, so the crystal may be unstable against one.", "The hull is built from a list of measured and predicted phases of these elements, in the same method. Most of those were relaxed by a learned potential and then loosely by DFT, which in a few left the potential's cell as it was.", "In our tests the cohesive energies of 22 transition metals missed by 0.4 eV per atom on average, and a compound carries its elements' errors in proportion.", "The states at the Fermi level are averaged over about 0.1 eV.", "A label such as Ti1 counts that element's sites, in the structure's order.", "The formation energy is relative to ω-Ti (lower in r²SCAN than its usual form), black P (measured enthalpies usually start from red P or else from white P, which lies higher) and N₂ molecules.", "Our list of phases has no other structure of this formula, so none was compared."], "structure": {"cell": {"a": 3.171, "b": 9.975, "c": 10.452}, "sites": [["Ti", "4a", 0, 0, 0], ["Ti", "4c", 0, 0.424, 0.25], ["Ti", "8f", 0, 0.2679, 0.609], ["P", "4c", 0, 0.1073, 0.25], ["N", "8f", 0, 0.3638, 0.0626]], "relaxed_in": "r²SCAN", "before_relaxation": {"source": "a calculated one from the Alexandria database", "space_group": "Cmcm", "cell": {"a": 3.185, "b": 9.991, "c": 10.51}, "sites": [["Ti", "4a", 0, 0, 0], ["Ti", "4c", 0, 0.4251, 0.25], ["Ti", "8f", 0, 0.2671, 0.6087], ["P", "4c", 0, 0.109, 0.25], ["N", "8f", 0, 0.3642, 0.0626]]}}, "values": {"formation_energy_eV_per_atom": -1.599, "energy_above_hull_meV_per_atom": 61, "cohesive_energy_eV_per_atom": 6.13, "band_gap_eV": 0.0, "states_at_fermi_level_per_eV_per_atom": 0.6, "unenhanced_sommerfeld_coefficient_mJ_per_K2_per_mol_of_atoms": 1.4, "density_g_per_cm3": 5.03, "volume_Å3_per_atom": 11.81, "magnetic_order": "none", "dimensions_of_bonding": 3, "is_polar": false, "nearest_neighbours_Å": {"Ti–N": 2.03, "Ti–P": 2.42}, "neighbours": {"Ti1": "4 N at 2.19 Å, 2 P at 2.82 Å and 12 Ti at 2.90 to 3.17 Å [TiN₄P₂ octahedron]", "Ti2": "2 N at 2.05 Å (146° apart), 2 P at 2.42 Å and 12 Ti at 2.89 to 3.41 Å [1 more P at 3.16 Å]", "Ti3": "3 N (1 at 2.03 and 2 at 2.12 Å), 2 P at 2.50 Å and 11 Ti at 2.80 to 3.41 Å", "P": "8 Ti (2 at 2.42, 4 at 2.50 and 2 at 2.82 Å)", "N": "6 Ti at 2.03 to 2.19 Å"}, "lowest_mixture_of_other_formulas": [{"formula": "Ti3PN", "space_group": "Cmcm", "share_of_atoms": 0.714, "formation_energy_eV_per_atom": -1.547, "structure_is_from": "Alexandria"}, {"formula": "TiN", "space_group": "Fm-3m", "share_of_atoms": 0.286, "formation_energy_eV_per_atom": -1.943, "structure_is_from": "the Materials Project"}], "energy_above_that_mixture_meV_per_atom": 61}, "notes_on_the_results": {"notes": ["Through its 2 P and 4 N, Ti1 shares edges with 12 Ti, and corners with 10 Ti (Ti–N/P–Ti 135 to 176°). Through its 2 P and 2 N, Ti2 shares edges with 6 Ti, and corners with 12 Ti (Ti–N/P–Ti 82 to 169°). Through its 2 P and 3 N, Ti3 shares edges with 9 Ti, and corners with 11 Ti (Ti–N/P–Ti 88 to 176°).", "No lower state came from starting with parallel or opposed spins."]}, "run_times": {"relaxation_and_ground_state": ["The learned potential PET-MAD, first guess at the structure, which DFT may not use (14 atoms): 12 s on 4 vCPUs (AMD EPYC).", "r²SCAN single point, 6 runs (14 atoms): from 10 s (192 k-points, light settings) to 25 s (192 k-points, spin-polarised, light settings) on 4 vCPUs, summing to 1.8 min.", "r²SCAN single point, 6 runs: from 6 s (14 atoms, 576 k-points) to 19 s (14 atoms, 192 k-points, spin-polarised, light settings) on 16 vCPUs, summing to 68 s.", "r²SCAN relaxation (14 atoms, 240 k-points, 6 steps): 7 s on 16 vCPUs (AMD EPYC).", "r²SCAN single point with band energies (14 atoms, 288 k-points, bands at 274 k-points): 10 s on 16 vCPUs (AMD EPYC).", "Together these used 31 vCPU-minutes."]}}